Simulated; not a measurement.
{"film": "amorphous In–Sc oxide (In:Sc = 5:1)", "defect": "one H in an oxygen vacancy", "series": "Single H atoms in oxygen vacancies in amorphous In–Sc oxide (In:Sc = 5:1), from site to site", "method": "Plane-wave PAW DFT in our DFT code, at the one k-point (¼, ¼, ¼) and at the film's own fixed lattice. r²SCAN found the structures, with the middle of a smooth cutoff at 330 eV in the searches and then at 540 eV. HSE06, DD-PBE0 and HISS are single points at those structures, at 510 eV. DD-PBE0 has 1/ε∞ = 0.246 of exact exchange, by the film's calculated ε∞, and HISS is a double range-separated hybrid. An even number of electrons was relaxed without spin, and then tested for a lower magnetic state in r²SCAN, but in the hybrids only at saddles with a narrow gap. \"HSE06, relaxed\" is no single point, but has each structure converged again in HSE06. At each charge DFT relaxed starting structures about the site, and for a full shell that stayed there a learned potential proposed more. The lowest form at the site was taken, which needn't be the lowest in the cell. Where hops were searched, it then settled, step by step, into any lower minimum that it reaches with its electrons kept, either over less than 0.2 eV or, if that minimum is no hop away, by a way no higher than its lowest hop. Values are for the settled form unless they say otherwise. Only forms with the H on metal were searched, and a hydroxyl beside trapped electrons may lie lower, as one did by 1.1 eV in r²SCAN in a cell of amorphous SnO₂. Further electrons count as the defect's if a metal within 4.2 Å of the H has a good share of them, so their trap may be a new bond beside it. Some starts at −1 moved metals, an O or the H by 1 to 3 Å to make room for one, and how fast such a form arises is unknown. The learned potential followed up only the first round of those starts, and only where that gave a new or lower form. A formation energy has the Fermi level at the conduction edge, counts O from ½O₂ and H from ½H₂ at rest, and has Kumagai and Oba's correction for a charge's images. A level (q/q′) is the Fermi level at which those charges tie. Levels are counted from the same method's conduction edge in the perfect cell, with its atoms at rest, so a negative one is in the gap and a positive one in the band. That edge is at Γ, from a 2×2×2 mesh. Electrons that spread over more than a quarter of the atoms are the band's, and give no value. Atoms' shares and charges, lengths and harmonic wavenumbers are r²SCAN's. A free energy adds the ideal gas and three modes for each atom that comes or goes, and no other change in the film's vibrations or edges. To see whether the glass itself had relaxed, each full shell's form was undone, with any missing O put back in the best of up to 25 holes. A form one hop away wasn't, and may include such a gain. It's the end of one of the lowest few hops, and others may end lower. A metal counts as bonded to O and to H within 2.65 and 2.45 Å for In and 2.7 and 2.5 Å for Sc. A bond to O is broken or made if it passes that by 0.15 Å on both sides. Coordinates are in Å from the O, the vacant site, the H or the middle of two H.", "film's_making": "The film is modelled by 6 cubic and periodic cells of 150 atoms, with no surface and no hydrogen of their own. They're fully oxidised (In at +3, Sc at +3), so no cation dopes them, and they have no carriers. A learned potential cooled each from a melt, at 30 K/ps from 1,900 to 700 K, at no pressure. Its cations began mixed at random, and cells so small can't show whether they would separate. 2 more of this film's cells were dropped for beginning to crystallise. r²SCAN relaxed the cells to zero pressure, though a cube keeps a shear stress, mostly of 1 to 2 GPa, and aged them: it put a vacancy (neutral, and +2) or a proton at each O, or a hydride beside each metal atom, relaxed, undid that and relaxed again, and kept forms that were over 0.04 eV lower with no O–O or metal–metal bond. A wider search can still find lower ones. A sputtered or ALD film isn't made so, and its structure may differ.", "known_errors": "A random sample of defects was repeated, across some tens of amorphous oxides of In or Sn with various other cations. At the same structures, 34 r²SCAN levels differed in VASP by 0.03 eV, and 70 formation energies by 0.05 (root mean squares; 2 and 4% of the gap). From each method's conduction edge, 136 levels lay on average 0.53 eV higher in r²SCAN than in the RPA with G₀W₀'s edge, and 0.38 higher in HSE06 (20 and 14% of G₀W₀'s gap). DD-PBE0's and HISS's differed from the RPA's by 2 and 4% of it (root mean squares), though their gaps are 19 and 23% wider. None of those was a one-electron level, or that of a hydroxyl's own search. The following tests are of the same methods in amorphous In–Ga–Zn oxides, and not in this film. At 34 sites r²SCAN's search was repeated with twice the effort and another seed. Of their 60 forms, 49 kept their energy within 0.05 eV. Seven came out lower, by up to 0.4 eV (about 30% of r²SCAN's gap), and four higher, by up to 0.75. Forms in five compositions were relaxed again in cells eight times as large, in r²SCAN at the lower cutoff and with no new search. Some bare vacancies then gave their electrons to the band, and fell by 0.4 to 1.5 eV (30% of r²SCAN's gap or more), so the small cell can hold forms that a film wouldn't. They were all three neutral ones whose filled level lay within 0.3 eV of the conduction edge, three of 13 from there to 0.7, and seven of nine at +1 within 0.6, but none of 13 deeper forms. With electrons kept at the defect, 39 levels moved by 0.05 eV (root mean square; 4% of that gap), and 81 formation energies by 0.06, but 20 others, in which more than five atoms move over 0.5 Å, by 0.18 (15%). Those tests were made before starts that rearrange the film were added at −1. With about twice the starts, that form's energy then stayed within 0.05 eV at 11 of 16 sites, fell at two, by up to 0.7 eV (about half of r²SCAN's gap), and rose at three, by up to 0.5. In cells eight times as large, 20 forms with two electrons trapped beside one H were relaxed again too. Five of the nine whose filled level lay over r²SCAN's conduction edge or within 0.3 eV of it gave them to the band, but none of 11 deeper ones. With their electrons kept, their levels moved by 0.05 eV (root mean square; 3% of r²SCAN's gap).", "lab_check": "Nothing that this method gives for defects in this film has been checked against measurements. Against six measured amorphous oxides with Sn or Mg, HSE06's gaps were on average 31% too narrow, and HISS's and DD-PBE0's 12 and 15% off (root mean squares). What follows is of the same method in oxides of In, Ga and Zn alone. We found no measured thermodynamic level or formation energy of this defect in an amorphous film, so those and their trends with composition are unchecked. In crystalline ZnO, r²SCAN makes H on an O site a shallow donor, as is observed. Five of hydrogen's harmonic wavenumbers in crystalline ZnO and In₂O₃ were 5.3% from measured ones in r²SCAN (root mean square, with the stretches' anharmonicity taken out), which just misses our bar of 5%. This defect's two were 8% low and 5% high. HSE06's gap of amorphous InGaZnO₄ is 21% under measured ones, and DD-PBE0's and HISS's are 8 to 9% over.", "cell": {"atoms": "In50 Sc10 O90", "side_Å": 12.53, "film's_density_g/cm³": 6.45}, "site": "cell 6, site 117 (In3Sc), an O that was chosen at random, apart from its cell's others", "that_O_in_the_perfect_film": {"its_metals_(and_how_many_O_each_has)": "Sc at 2.09 Å (6 O), In at 2.19 Å (6 O), In at 2.28 Å (6 O), In at 2.46 Å (5 O)", "Bader_charge_e": -1.36, "electron's_potential_energy_over_the_mean_at_O_eV": -0.11, "atoms_within_3.5_Å_xyz": "O 0.00 0.00 0.00; Sc 1.90 0.65 0.59; In 0.18 0.66 -2.08; In 0.55 -2.17 -0.43; In -2.40 -0.55 -0.08; Sc -1.18 2.03 1.49; O -2.39 1.49 -0.05; O 2.50 -1.48 0.23; O -1.54 -2.24 -1.04; O 0.93 2.35 1.54; In -0.22 -1.05 2.80; O 0.57 -1.51 -2.54; O -2.14 -0.89 1.97; O 2.51 0.43 -1.69; O 1.78 -0.24 2.47; O 0.79 2.62 -1.66; O -1.83 0.23 -2.65; O 0.22 -2.80 1.65"}, "cell's_gap_eV": {"r²SCAN": 1.61, "HSE06": 2.54, "DD-PBE0": 3.21, "HISS": 3.45, "HSE06, relaxed": 2.6}, "calculated_static_permittivity_in_the_correction": 18.0, "charges": [{"charge": "+1", "starting_structures": "28", "hydrogen_is": "H on metal", "hydrogen": [{"nearest_O_Å": 2.507, "its_metals": "In at 1.90 Å (5 O), Sc at 2.19 Å (5 O), In at 2.31 Å (5 O)", "Bader_charge_e": -0.53}], "from_the_chosen_site_Å": 0.37, "film's_change": {"furthest_move": "O by 0.93 Å", "move_over_0.5_Å": "8 O, 1 Sc and 2 In", "bonds_broken": "3 In–O and 1 Sc–O", "bonds_made": "5 In–O and 2 Sc–O"}, "atoms_within_3.5_Å_xyz": "H 0.00 0.00 0.00; In 0.01 0.74 -1.76; Sc 1.89 0.70 0.85; In 0.42 -2.27 -0.11; O 0.49 1.86 1.61; O 0.42 -1.47 -2.22; In -2.69 -0.37 0.06; O 2.29 -1.44 0.49; O -1.69 -2.10 -0.67; O 2.38 0.56 -1.37; O -2.40 1.65 0.16; O -2.05 0.30 -2.29; O -2.23 -0.39 2.14; O 0.59 2.72 -1.42; Sc -1.46 2.10 1.91; O 0.02 -2.50 2.01; O 1.70 -0.23 2.75; In -0.38 -0.81 3.13", "H's_wavenumbers_cm⁻¹": [1235, 901, 827], "formation_energy_eV": {"r²SCAN": 3.38, "HSE06": 3.4, "DD-PBE0": 3.7, "HISS": 4.12, "HSE06, relaxed": 3.43}, "of_which_the_images'_correction_in_r²SCAN_eV": 0.05, "to_add_for_a_free_energy_eV": {"note": "Those two gases can't be in equilibrium together. In H₂, water sets a far lower potential for O, which wasn't calculated."}}, {"charge": "0", "starting_structures": "7, of which 7 gave electrons to the conduction band", "no_form": "r²SCAN found none here, and the hybrids weren't tried."}, {"charge": "−1", "starting_structures": "108, of which 75 gave electrons to the conduction band, 5 trapped their charge elsewhere in the film and 4 went to another place or bonding", "hydrogen_is": "H on metal", "hydrogen": [{"nearest_O_Å": 2.598, "its_metals": "In at 2.02 Å (5 O), Sc at 2.06 Å (5 O)", "Bader_charge_e": -0.59}], "trapped_electrons": {"of_the_highest_filled_level": "In with 4 O has 28% (and gains 0.87 e)"}, "from_the_chosen_site_Å": 0.41, "film's_change": {"furthest_move": "Sc by 1.14 Å", "move_over_0.5_Å": "1 Sc, 5 O and 1 In", "bonds_broken": "2 In–O and 2 Sc–O", "bonds_made": "3 In–O and 2 Sc–O"}, "atoms_within_3.5_Å_xyz": "H 0.00 0.00 0.00; In 0.32 -1.90 -0.60; Sc 1.81 0.87 0.45; In -0.19 1.12 -2.22; O 2.29 -1.23 0.05; O 0.49 2.26 1.20; In -0.38 -0.68 2.66; O 1.60 0.08 2.34; O -1.83 -1.86 -1.15; O 0.03 -2.47 1.54; O -2.45 1.57 -0.21; O 2.21 0.77 -1.77; In -2.91 -0.44 -0.03; O 0.30 -1.28 -2.71; O -2.36 -0.56 1.93; Sc -1.52 2.37 1.42", "H's_wavenumbers_cm⁻¹": [1110, 1028, 548], "trapped_electrons'_Kohn–Sham_level_eV": {"r²SCAN": 0.24, "HSE06": -0.06, "DD-PBE0": -0.65, "HISS": -0.3, "HSE06, relaxed": -0.45}, "formation_energy_eV": {"r²SCAN": 5.49, "HSE06": 5.25, "DD-PBE0": 4.98, "HISS": 5.58, "HSE06, relaxed": 5.17}, "of_which_the_images'_correction_in_r²SCAN_eV": 0.05, "to_add_for_a_free_energy_eV": {"note": "Those two gases can't be in equilibrium together. In H₂, water sets a far lower potential for O, which wasn't calculated."}}], "level_(+1/−1)_from_the_conduction_edge_eV": {"r²SCAN": 1.05, "HSE06": 0.92, "DD-PBE0": 0.64, "HISS": 0.73, "HSE06, relaxed": 0.87}, "stable_charge_at_the_conduction_edge,_before_any_hop": {"r²SCAN": "+1", "HSE06": "+1", "DD-PBE0": "+1", "HISS": "+1", "HSE06, relaxed": "+1"}, "those_methods_agree_on_it": true, "formation_energy_of_this_site's_vacancy_with_no_H,_before_any_settling_elsewhere,_by_charge_eV": {"0": {"r²SCAN": 4.53, "HSE06": 4.34, "DD-PBE0": 4.35, "HISS": 4.91, "HSE06, relaxed": 4.33}}, "energy_of_filling_it_from_H₂,_for_each_H,_with_electrons_at_the_conduction_edge_eV": {"from charge 0 to +1": {"r²SCAN": -1.15, "HSE06": -0.93, "DD-PBE0": -0.65, "HISS": -0.79, "HSE06, relaxed": -0.9}}, "notes": ["At charge +1, the film doesn't go back once the defect is undone, but in r²SCAN stays 0.14 eV over where it began.", "At charge −1, in r²SCAN and HSE06, the highest filled level lies over the conduction edge or within 0.3 eV of it, so in a larger cell the band may take its electrons.", "At charge −1, the film doesn't go back once the defect is undone, but in r²SCAN stays 0.32 eV over where it began."], "note_on_the_runs": "A run of rough relaxations has up to four, with the time of all and the steps of the longest.", "run_times": ["rough r²SCAN relaxations of a search, in our DFT code, 68 runs (150 atoms): 53 to 1,687 s each on 4 vCPUs (AMD EPYC, AMD EPYC 9755, Intel Xeon).", "relaxations with a learned potential, and not DFT, 2 runs (150 atoms): 7 s each on one shared H100.", "r²SCAN relaxation and single point, in our DFT code, 6 runs (150 atoms): 185 to 781 s each on 8 vCPUs (AMD EPYC, AMD EPYC 9755, Intel Xeon).", "single points in HSE06, DD-PBE0, HISS, with the search for lower states, in our DFT code, 3 runs (150 atoms): 40 to 68 s each on one H100.", "HSE06 relaxation and single point, in our DFT code, 3 runs (150 atoms): 22 to 26 s each on one H100.", "r²SCAN force constants by finite differences, in our DFT code, 3 runs (150 atoms): 140 to 290 s each on 8 vCPUs (AMD EPYC, AMD EPYC 9755).", "the molecule O₂ in each method, in our DFT code (2 atoms): 246 s on 8 vCPUs (AMD EPYC).", "the molecule H₂ in each method, in our DFT code (2 atoms): 141 s on 8 vCPUs (AMD EPYC).", "single points in HSE06, DD-PBE0, HISS, with the search for lower states, in our DFT code (150 atoms): 1,572 s on 16 vCPUs (Intel Xeon).", "HSE06 relaxation and single point, in our DFT code (150 atoms): 816 s on 16 vCPUs (Intel Xeon).", "single points in r²SCAN, HSE06, DD-PBE0, HISS, with the search for lower states, in our DFT code (150 atoms): 3,633 s on 32 vCPUs (Intel Xeon).", "single points in HSE06, with the search for lower states, in our DFT code (150 atoms): 34 s on one H100."]}